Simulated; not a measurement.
{"formula": "PbCl2", "space_group": "Pnma", "property": "phonon spectrum", "method": {"name": "harmonic phonons by finite displacements in r²SCAN+rVV10", "program": "The DFT code for the forces and phonopy 4.13 for the interpolation, with our own scripts for the force constants and sums", "known_error": "In our tests of r²SCAN on insulators without moments, the highest optical frequency at Γ, without any longitudinal shift, was typically 1.3% from the measured one (91 crystals) and the entropy at 298 K 1.2% (62), with nine in ten within about 6 and 4%, but one soft polar mode was 30% too low."}, "notes": ["The force constants are from frozen waves at 12 distinct wavevectors, on a superlattice that is at least 15 Å across.", "The LO–TO splitting is from Born charges and ε∞ found by perturbation theory with r²SCAN.", "The sums over the modes are given whether or not the crystal survives to each temperature, and leave out anharmonicity and thermal expansion.", "An instability between the calculated wavevectors could be missed, as could a weak one to a uniform strain.", "The Debye temperature is that of a Debye spectrum with the same mean frequency, and can lie far from the usual one, which rests on the sound waves.", "The dispersion's lines are in the reciprocal axes of the conventional cell, and run from Γ up to the wave that doubles the primitive cell. A point with * is interpolated, which is least sure for the lowest branches, and can make a real mode imaginary. At ζ = 0 the longitudinal modes have their shift for that direction.", "Wavevectors q are in the reciprocal axes of the conventional cell.", "The vibrations are calculated without spin–orbit coupling, which can shift them with such heavy atoms.", "The remaining notes are on the crystal's structure and ground state.", "Without spin–orbit coupling, the gap in r²SCAN+rVV10 of a halide of Tl or Pb is typically about 10% too narrow.", "With spin–orbit coupling a gap in r²SCAN+rVV10 is usually too narrow, so it needn't be nearer the real one than the gap without."], "structure": {"cell": {"a": 7.564, "b": 4.52, "c": 9.05}, "sites": [["Pb", "4c", 0.2382, 0.25, 0.0966], ["Cl", "4c", 0.0207, 0.25, 0.8382], ["Cl", "4c", 0.1422, 0.25, 0.4247]], "relaxed_in": "r²SCAN+rVV10", "starting_structure": "a measured one from the Crystallography Open Database"}, "values": {"has_imaginary_modes": false, "highest_frequency_cm-1": 226, "optical_frequencies_at_gamma_cm-1": [26, 30, 32, 36, 43, 52, 65, 71, 76, 81, 88, 91, 111, 114, 114, 125, 130, 134, 138, 152, 152, 153, 162, 165, 176, 177, 182, 183, 186, 189, 196, 201, 226], "frequencies_at_zone_boundary_cm-1": {"q = (0, 0, 1/2)": [20, 20, 20, 20, 34, 34, 43, 43, 62, 62, 78, 78, 84, 84, 90, 90, 114, 114, 136, 136, 144, 144, 155, 155, 167, 167, 173, 173, 177, 177, 186, 186, 196, 196, 225, 225], "q = (1/2, 0, 0)": [24, 24, 30, 30, 30, 30, 39, 39, 62, 62, 69, 69, 98, 98, 108, 108, 124, 124, 134, 134, 135, 135, 155, 155, 165, 165, 167, 167, 183, 183, 192, 192, 202, 202, 212, 212], "q = (1/2, 0, 1/2)": [30, 30, 30, 30, 32, 32, 45, 45, 64, 64, 70, 70, 102, 102, 102, 102, 116, 116, 128, 128, 136, 136, 156, 156, 159, 159, 173, 173, 180, 180, 192, 192, 210, 210, 212, 212], "q = (1/2, 1/2, 1/2)": [34, 34, 34, 34, 43, 43, 43, 43, 77, 77, 77, 77, 96, 96, 96, 96, 112, 112, 112, 112, 132, 132, 132, 132, 159, 159, 159, 159, 174, 174, 174, 174, 212, 212, 212, 212], "q = (1/2, 1/2, 0)": [35, 35, 35, 35, 44, 44, 44, 44, 77, 77, 77, 77, 96, 96, 96, 96, 111, 111, 111, 111, 145, 145, 145, 145, 149, 149, 149, 149, 167, 167, 167, 167, 216, 216, 216, 216], "q = (0, 1/2, 1/2)": [35, 35, 38, 38, 47, 47, 53, 53, 67, 67, 77, 77, 95, 95, 100, 100, 122, 122, 129, 129, 131, 131, 139, 139, 157, 157, 161, 161, 168, 168, 170, 170, 203, 203, 216, 216], "q = (0, 1/2, 0)": [36, 36, 37, 37, 45, 45, 52, 52, 75, 75, 77, 77, 94, 94, 98, 98, 124, 124, 127, 127, 133, 133, 144, 144, 146, 146, 151, 151, 163, 163, 182, 182, 207, 207, 215, 215]}, "dispersion_cm-1": {"(ζ, 0, 0)": {"ζ = 0": [0, 0, 0, 26, 30, 32, 36, 43, 65, 68, 71, 76, 81, 91, 111, 114, 114, 125, 126, 134, 138, 152, 152, 153, 162, 165, 176, 177, 182, 183, 186, 189, 196, 200, 201, 226], "ζ = 1/4*": [12, 20, 27, 28, 31, 33, 35, 42, 52, 65, 72, 79, 82, 103, 108, 111, 111, 130, 131, 134, 138, 140, 150, 161, 163, 166, 167, 172, 183, 185, 189, 191, 200, 201, 202, 222], "ζ = 1/2": [24, 24, 30, 30, 30, 30, 39, 39, 62, 62, 69, 69, 98, 98, 108, 108, 124, 124, 134, 134, 135, 135, 155, 155, 165, 165, 167, 167, 183, 183, 192, 192, 202, 202, 212, 212]}, "(0, ζ, 0)": {"ζ = 0": [0, 0, 0, 26, 30, 32, 36, 43, 52, 65, 76, 81, 88, 91, 111, 114, 114, 125, 130, 134, 138, 152, 152, 153, 162, 165, 165, 176, 182, 183, 186, 189, 196, 201, 210, 226], "ζ = 1/4": [25, 28, 32, 33, 38, 52, 56, 59, 61, 64, 65, 82, 97, 98, 105, 111, 113, 117, 124, 136, 138, 142, 145, 147, 153, 153, 155, 164, 169, 176, 182, 185, 200, 207, 218, 220], "ζ = 1/2": [36, 36, 37, 37, 45, 45, 52, 52, 75, 75, 77, 77, 94, 94, 98, 98, 124, 124, 127, 127, 133, 133, 144, 144, 146, 146, 151, 151, 163, 163, 182, 182, 207, 207, 215, 215]}, "(0, 0, ζ)": {"ζ = 0": [0, 0, 0, 26, 32, 34, 36, 43, 52, 65, 71, 76, 84, 88, 91, 111, 114, 125, 130, 134, 138, 152, 152, 153, 162, 165, 170, 177, 182, 183, 186, 189, 191, 196, 223, 226], "ζ = 1/4*": [10, 12, 25, 26, 29, 32, 35, 49, 50, 69, 73, 76, 83, 86, 88, 106, 112, 119, 135, 136, 137, 150, 153, 158, 161, 165, 172, 174, 181, 182, 184, 188, 194, 196, 224, 226], "ζ = 1/2": [20, 20, 20, 20, 34, 34, 43, 43, 62, 62, 78, 78, 84, 84, 90, 90, 114, 114, 136, 136, 144, 144, 155, 155, 167, 167, 173, 173, 177, 177, 186, 186, 196, 196, 225, 225]}}, "density_of_states": {"bin_width_cm-1": 20, "percent_of_modes": [1, 13, 9, 10, 7, 10, 11, 10, 13, 6, 9, 1]}, "mean_frequency_cm-1": 117, "mean_frequency_by_element_cm-1": {"Pb": 58, "Cl": 147}, "debye_temperature_of_the_mean_frequency_K": 225, "widest_gap_cm-1": 0, "zero_point_energy_meV_per_atom": 21.8, "vibrational_free_energy_meV_per_atom": {"50 K": 20, "100 K": 13, "200 K": -16, "298 K": -56, "600 K": -223, "1000 K": -504}, "vibrational_entropy_J_per_K_mol_atoms": {"50 K": 8.5, "100 K": 19.4, "200 K": 34.3, "298 K": 43.8, "600 K": 60.9, "1000 K": 73.6}, "isochoric_heat_capacity_J_per_K_mol_atoms": {"50 K": 11.7, "100 K": 19.3, "200 K": 23.2, "298 K": 24.1, "600 K": 24.7, "1000 K": 24.9}, "isochoric_specific_heat_at_298_K_J_per_g_K": 0.26, "mean_on_site_force_constant_N_per_m": {"Pb": 55, "Cl": 49}, "rms_displacement_along_one_axis_at_298_K_Å": {"Pb": 0.147, "Cl": 0.137}, "rms_displacement_along_one_axis_at_0_K_Å": {"Pb": 0.043, "Cl": 0.062}, "rms_displacement_by_axis_at_298_K_Å": {"Pb": {"a": 0.151, "b": 0.147, "c": 0.143}, "Cl": {"a": 0.138, "b": 0.137, "c": 0.136}}}, "measured": ["The measured standard entropy is 45.33 J/(K·mol of atoms), at 298.15 K, from a thermochemical table (quoted by the CRC Handbook of Chemistry and Physics, 2000).", "A measured entropy includes any share of the spins and of the conduction electrons, and what expansion adds, which a value at a fixed volume leaves out.", "Measured: Debye temperature 148.7 K (orthorhombic, 298 K, from elastic constants, from Hill average velocities, Brillouin scattering elastic constants).", "Measured: Debye temperature 148.7 K (orthorhombic, single crystal, 298 K, from elastic constants, isotropic Hill average from single-crystal elastic constants, Brillouin scattering).", "Measured: heat capacity 77.1 J/(mol K), or 25.7 J/(K·mol of atoms) (C23, 298.15 K).", "Measured: heat capacity 77.1 J/(mol K) (298 K).", "Measured: standard entropy 32.6 cal/(mol K), or 45.5 J/(K·mol of atoms) (single crystal, 298 K).", "Measured: standard entropy 136 J/(mol K) (orthorhombic, 298 K).", "Measured: standard entropy 136 J/(mol K) (298.15 K)."], "ground_state": {"method": "r²SCAN+rVV10", "program": "dft", "energy_above_hull_meV_per_atom": 0, "magnetic_order": "none"}, "notes_on_the_results": {"notes": ["The optical frequencies at Γ are without the shift of the longitudinal modes, which takes none above the highest.", "The zone's boundary is listed only where a wave doubles the cell. The softest mode there has 77% of its kinetic energy on Pb and 23% on Cl, and moves the atoms mostly along a.", "The spectrum has no gap wider than 6 cm⁻¹."]}, "run_times": {"this_property": ["r²SCAN+rVV10 single point, 13 runs (12 atoms, 32 k-points): 10 to 16 s each on 4 vCPUs (AMD EPYC), summing to 2.9 min.", "r²SCAN+rVV10 single point, 58 runs: from 8 s (24 atoms, 16 k-points) to 20 s (48 atoms, 2×2×2 k-mesh) on 16 vCPUs (AMD EPYC), summing to 12 min.", "r²SCAN DFPT permittivity and Born charges with their ground state (12 atoms, 45 k-points, further k-points of its own for the field's response): 12 s on 16 vCPUs (AMD EPYC).", "phonopy, phonon spectrum and thermal properties from given force constants (12 atoms): 3 s on 4 vCPUs (AMD EPYC).", "phonopy, phonon density of states from given force constants (12 atoms): 2 s on 4 vCPUs (AMD EPYC).", "phonopy, phonon dispersion from given force constants (12 atoms): 2 s on 4 vCPUs (AMD EPYC).", "Together these used 3.5 vCPU-hours."]}}